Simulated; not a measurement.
{"formula": "ZnWO4", "space_group": "P2/c", "property": "the optical frequencies, with the atoms that move in each", "method": {"name": "lattice dynamics at Γ, starting from the crystal as relaxed in optB86b-vdW", "program": "VASP 6.6.1", "run_in": "optB86b-vdW", "as_run": ["VASP calculated the vibrations at Γ from displacements in optB86b-vdW, for the relaxed crystal."], "in_general": "The harmonic frequencies at the zone centre of the primitive cell are calculated in the ground state's own method and magnetic order, for a metal or an insulator. They leave out the longitudinal shift, anharmonicity and the rest of the zone, so they can't show that a crystal is stable. Against 15 or more crystals' measurements, r²SCAN's and HSE06's highest frequency was typically 2 or 3% off, more if soft. Our DFT code gives the force constants, or VASP the forces on displaced atoms, from which our own scripts take them. The scripts impose the crystal's symmetry and the acoustic sum rule, and find the modes."}, "notes": ["VASP calculated the vibrations at Γ from displacements in optB86b-vdW, for the relaxed crystal."], "values": {"lowest_optical_vibration_at_Γ_in_cm⁻¹": 88, "highest_vibration_at_Γ_without_the_longitudinal_shift_in_cm⁻¹": 876}, "structure": {"cell": {"a": 4.687, "b": 5.748, "c": 4.937, "beta": 90.59}, "sites": [["Zn", "2e", 0, 0.1792, 0.25], ["W", "2f", 0.5, 0.6816, 0.25], ["O", "4g", 0.2435, 0.1235, 0.5969], ["O", "4g", 0.2826, 0.3948, 0.0643]], "relaxed_in": "optB86b-vdW", "starting_structure": "a measured one from the Crystallography Open Database"}, "notes_on_the_results": {"notes": ["Optical vibrations at Γ in cm⁻¹, each with the element that has the largest share of its kinetic energy: 88 (77% W), 118 (58% Zn), 136 (51% Zn), 141 (75% Zn), 154 (79% Zn), 163 (71% Zn), 173 (75% Zn), 186 (74% O), 192 (51% W), 233 (84% O), 254 (86% O), 268 (41% W), 268 (98% O), 270 (62% O), 307 (98% O), 309 (95% O), 328 (89% O), 331 (98% O), 351 (92% O), 393 (98% O), 418 (100% O), 447 (98% O), 496 (98% O), 500 (96% O), 529 (100% O), 537 (89% O), 644 (96% O), 651 (97% O), 691 (97% O), 741 (89% O), 770 (91% O), 835 (99% O), 876 (97% O). In a polar crystal these are the transverse frequencies.", "Each element's frequency in cm⁻¹, if one of its atoms moved in every primitive cell, all in step, with the other atoms held, as a root mean square over sites and directions: Zn 167, W 247 and O 502. The root mean square of all the frequencies at Γ, with the three acoustic ones as zero, is 428 cm⁻¹."]}, "run_times": {"this_calculation": ["VASP, optB86b-vdW forces in one displaced cell for Γ phonons, 18 runs (12 atoms, 108 k-points): 2.8 to 4.3 min each on 16 vCPUs, summing to 66 min."]}}